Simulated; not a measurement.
{"formula": "KIrTeO6", "space_group": "Imma", "property": "magnetic ground state among collinear orders", "method": {"name": "r²SCAN", "program": "The DFT code, and the DFT code for spin–orbit coupling, in r²SCAN's locally collinear form", "known_error": "On insulators without a U in our tests, it told rightly whether a magnet has a net moment or is an antiferromagnet in 124 of 135, missed measured ordered moments by 0.4 μB on average, and gave an order to 9 of 22 that really have none. Its competing phases and elements may have used any of our builds. Put on one zero, their energies agreed within 0.13 meV per atom in nine of ten, but about one magnetic run in fifty ended in another state."}, "notes": ["The moments are spins alone, and a site's is that within a sphere whose radius is about 0.4 of its atom's shortest bond. That holds only a third to three quarters of a 4d or 5d ion's spin.", "A label such as O3 counts that element's sites, in the structure's order.", "The values with spin–orbit coupling rest on a further run, with no atom moved and the spins started along c. All the others leave it out.", "The magnetic orders were compared without spin–orbit coupling, which is strong on Ir, and can change which is lowest."], "caution": "Some of these results are doubtful; see the notes after them.", "values": {"magnetic_order": "antiferromagnetic", "kind_of_order_is_decided_in_this_method": true, "net_moment_μB_per_formula_unit": 0.0, "site_moments_μB": {"Ir": [0.68, -0.68], "O3": [0.07, -0.07]}, "with_spin_orbit": {"sizes_of_spin_moments_μB": {"Ir": 0.61}}, "without_it_on_the_same_k_points": {"sizes_of_spin_moments_μB": {"Ir": 0.69}}, "list_of_orders": [{"order": "spins opposed in all of the Ir–Ir pairs at 3.51 Å, half at 6.20 Å and all at 7.23 Å", "energy_meV_per_magnetic_atom": -52}, {"order": "spins opposed in all of the Ir–Ir pairs at 3.51 Å, all at 6.20 Å and none at 7.23 Å", "energy_meV_per_magnetic_atom": -52}, {"order": "the ground state's order (spins opposed in all of the Ir–Ir pairs at 3.51 Å, none at 6.20 Å and none at 7.23 Å)", "energy_meV_per_magnetic_atom": -51}, {"order": "spins opposed in half of the Ir–Ir pairs at 3.51 Å, half at 6.20 Å and none at 7.23 Å", "energy_meV_per_magnetic_atom": -20}, {"order": "parallel spins (0.5 μB on Ir)", "energy_meV_per_magnetic_atom": 0}]}, "structure": {"cell": {"a": 7.024, "b": 7.219, "c": 10.05}, "sites": [["K", "4e", 0, 0.25, 0.6255], ["Ir", "4c", 0.25, 0.25, 0.25], ["Te", "4a", 0, 0, 0], ["O", "4e", 0, 0.25, 0.3217], ["O", "4e", 0, 0.25, 0.9291], ["O", "16j", 0.2009, 0.0462, 0.1249]], "relaxed_in": "r²SCAN", "starting_structure": "a calculated one from the Alexandria database"}, "ground_state": {"method": "r²SCAN", "program": "The DFT code, and the DFT code for spin–orbit coupling, in r²SCAN's locally collinear form", "energy_above_hull_meV_per_atom": 6}, "notes_on_the_results": {"notes": ["By their coarse meshes of k-points, the list's energies can be several meV off.", "Spins are opposed in all of the Ir–Ir pairs at 3.51 Å. The spins form alternating (100) layers, 3.5 Å apart.", "This is the lowest state found from ten collinear starts. The list's distances and energies, per Ir, are from rougher runs with fewer k-points, on the structure relaxed from parallel spins. With the two compared states relaxed and with the full k-points, this state lies 54 meV per Ir below parallel spins. The order that is lowest in the list has no final run to set against this one, so the pattern of the opposed spins is in doubt. The list leaves out further states, from −20 up.", "Without a U, the gap in r²SCAN of a compound with moments on an open d shell can be several times too narrow.", "By the formula's charges, its Ir has four 5d electrons, and in an octahedron spin–orbit coupling usually leaves such an ion with no moment (J = 0). So the real crystal may well have no moments on Ir, and no order of them. In our tests K₂OsBr₆ and Ba₂YIrO₆ kept their moments even with the coupling, though both are really non-magnetic (Warzanowski et al., doi:10.1103/PhysRevB.108.125120, 2023; and Hammerath et al., arXiv:1707.06027, 2017).", "The two runs' gaps are 0.31 eV with the coupling and 0.29 eV without it. The gap with the coupling is given as it stands, so its difference from the ground state's own gap includes the change of PAW data.", "With spin–orbit coupling, Ir's spin density can point many ways within each atom, and r²SCAN has no unique form for that. The run with it takes the locally collinear form, which follows the spin's direction at each point. The gap and Ir's spin can depend strongly on that choice, and on the code. The projected form, which is the DFT code's default and takes only the spin along one axis, tends to give narrower gaps, and the multicollinear form wider ones. None is known to be the most accurate.", "The integral of the spin density's size, whatever its direction, is 1.35 μB per formula unit with the coupling and 1.47 without it."]}}